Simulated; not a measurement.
{"formula": "SrCaTeSe", "space_group": "R3m", "property": "infrared spectrum", "method": {"name": "r²SCAN+rVV10, from the harmonic vibrations at Γ and the Born charges, with the response to a field in r²SCAN", "program": "dft", "known_error": "In our tests of r²SCAN on 200 measured infrared and Raman lines of 41 crystals, half of the frequencies were within 1.6% and nine in ten within 7%, soft ones worst, but no intensity was compared with a measurement."}, "notes": ["By symmetry, the optical modes are 3A1 + 3E, seen in both Raman and infrared spectra.", "Only a few kinds of bond are examined in naming a mode's motion, so it may also stretch others.", "The lines are at their harmonic, transverse frequencies. Stability away from Γ wasn't calculated. Intensities are areas, averaged over directions and for a mole of the formula as it's written. A relative one has the largest as 100. Brackets give the direction of the field that is absorbed. Only the main shares of the kinetic energy are given.", "The values leave out spin–orbit coupling.", "The remaining notes are on the crystal's structure and ground state.", "The gap in r²SCAN+rVV10 is typically 20 to 30% too narrow, by our tests.", "With spin–orbit coupling a gap in r²SCAN+rVV10 is usually too narrow, so it needn't be nearer the real one than the gap without."], "structure": {"cell": {"a": 4.442, "c": 21.86}, "sites": [["Sr", "3a", 0, 0, 0], ["Ca", "3a", 0, 0, 0.4895], ["Te", "3a", 0, 0, 0.2401], ["Se", "3a", 0, 0, 0.7486]], "relaxed_in": "r²SCAN+rVV10", "starting_structure": "a calculated one from the Alexandria database"}, "values": {"infrared_active_lines": 6, "strongest_line_cm-1": 159, "its_intensity_km_per_mol": 554, "total_intensity_km_per_mol": 925, "highest_polar_longitudinal_frequency_cm-1": 235, "lines": [{"frequency_cm-1": 101, "symmetry": "E (⊥ c)", "relative_intensity": 1, "raman_active": true, "kinetic_energy": "Te 52%, Se 33%"}, {"frequency_cm-1": 117, "symmetry": "E (⊥ c)", "relative_intensity": 11, "raman_active": true, "kinetic_energy": "Sr 56%, Se 28%, Ca 16%", "motion": "stretches Sr–Se"}, {"frequency_cm-1": 132, "symmetry": "A1 (∥ c)", "relative_intensity": 3, "raman_active": true, "kinetic_energy": "Te 59%, Se 29%"}, {"frequency_cm-1": 142, "symmetry": "A1 (∥ c)", "relative_intensity": 39, "raman_active": true, "kinetic_energy": "Sr 47%, Se 47%", "motion": "stretches Sr–Se"}, {"frequency_cm-1": 159, "symmetry": "E (⊥ c)", "relative_intensity": 100, "raman_active": true, "kinetic_energy": "Ca 72%, Se 16%", "motion": "stretches Ca–Se"}, {"frequency_cm-1": 211, "symmetry": "A1 (∥ c)", "relative_intensity": 12, "raman_active": true, "kinetic_energy": "Ca 83%, Sr 15%", "motion": "stretches Ca–Se"}]}, "ground_state": {"method": "r²SCAN+rVV10", "program": "dft", "energy_above_hull_meV_per_atom": 42, "magnetic_order": "none"}, "notes_on_the_results": {"notes": ["The Born charges, as means over directions and each element's atoms, are 2.38 for Sr, 2.33 for Ca, −2.26 for Te and −2.45 for Se."]}, "run_times": {"this_property": ["r²SCAN+rVV10 finite-difference Γ-point phonons with their ground state (4 atoms, 108 k-points): 28 s on 16 vCPUs (Intel Xeon).", "r²SCAN DFPT permittivity and Born charges with their ground state (4 atoms, 108 k-points, further k-points of its own for the field's response): 37 s on 4 vCPUs (AMD EPYC).", "Together these used 9.9 vCPU-minutes."]}}